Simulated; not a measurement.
{"formula": "MgNiCm2O6", "space_group": "R-3", "property": "altermagnetism and spin splitting", "method": {"name": "r²SCAN+U (U = 2.4 eV on Ni)", "program": "dft", "known_error": "Its classing of a given order agreed with a second analysis for all 137 antiferromagnets in our tests, so it is as sure as the calculated order and structure."}, "notes": ["The values leave out spin–orbit coupling.", "The remaining notes are on the crystal's structure and ground state.", "Nearly all the compounds of Cm from which the hull is built are copies of like elements' compounds, so a missing competing phase is likelier than usual.", "In our tests on oxides, the gap in r²SCAN with a U missed measured ones by 0.5 eV on average, and was about as often too wide as too narrow.", "With spin–orbit coupling a gap in r²SCAN+U is usually too narrow, so it needn't be nearer the real one than the gap without.", "r²SCAN+U can choose the wrong magnetic order, or give one to a crystal that really has none."], "structure": {"cell": {"a": 5.458, "c": 12.856}, "sites": [["Mg", "3a", 0, 0, 0], ["Ni", "3b", 0, 0, 0.5], ["Cm", "6c", 0, 0, 0.2533], ["O", "18f", 0.0183, 0.437, 0.2488]], "relaxed_in": "r²SCAN+U (U = 2.4 eV on Ni)", "starting_structure": "a guess, made by putting other elements into another crystal's structure, with its cell estimated from like compounds, by learned potentials and a fit to DFT's volumes"}, "values": {"is_altermagnet": false, "largest_spin_moment_within_a_sphere_μB": 6.39}, "ground_state": {"method": "r²SCAN+U", "program": "dft", "energy_above_hull_meV_per_atom": 51, "magnetic_order": "antiferromagnetic"}, "notes_on_the_results": {"notes": ["In the calculated order, spins are opposed in all of the Cm–Cm pairs at 3.76 Å and in all at 3.86 Å. The real crystal's pattern can be another.", "It isn't an altermagnet, since an inversion takes one spin's atoms to the other's, which makes the two spins' bands the same at every k-point. None of the orders that were searched is one."]}}